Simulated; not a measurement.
{"formula": "Pb2Sn3S8", "space_group": "C2/m", "property": "spin–orbit splittings at the band edges", "method": {"name": "r²SCAN with spin–orbit coupling", "program": "dft", "known_error": "In our tests on 11 semiconductors with no atom heavier than tellurium, r²SCAN's split-off energies were typically 5% under the measured ones (in Carrier and Wei, arXiv:cond-mat/0403409), while its gaps are usually too narrow, and its spin splittings have had only one test against measurement (Sakano et al., arXiv:1205.3005)."}, "notes": ["The bands, and so the gap, were made self-consistent with spin–orbit coupling, with no atom moved.", "The crystal has an inversion, which with time reversal keeps every level twofold, so no band's spins are split.", "Coordinates of k are in the reciprocal axes of the conventional cell."], "caution": "The crystal's structure or ground state is in some doubt; see the notes after the results.", "values": {"r²SCAN_gap_without_the_coupling_eV": 0.77, "r²SCAN_gap_with_the_coupling_eV": 0.74, "valence_top_at": "near k = (0.01, 0.57, 0)", "conduction_bottom_at": "zone-boundary point k = (1, 0, −0.5)", "valence_spin_splitting_meV": 0, "valence_spin_splitting_coefficient_α_eV_Å": 0, "conduction_spin_splitting_meV": 0, "conduction_spin_splitting_coefficient_α_eV_Å": 0}, "structure": {"cell": {"a": 14.25, "b": 7.483, "c": 6.548, "beta": 108.61}, "sites": [["Pb", "4i", 0.2736, 0, 0.8398], ["Sn", "2a", 0, 0, 0], ["Sn", "4h", 0, 0.2589, 0.5], ["S", "4i", 0.1045, 0, 0.4038], ["S", "4i", 0.3824, 0, 0.5334], ["S", "8j", 0.1062, 0.2325, 0.8964]], "relaxed_in": "r²SCAN+rVV10", "starting_structure": "a calculated one from the Alexandria database"}, "ground_state": {"method": "r²SCAN+rVV10", "program": "dft", "energy_above_hull_meV_per_atom": 70, "magnetic_order": "none"}, "notes_on_the_results": {"notes": ["Without the coupling, neither edge is a threefold level that lies clear of the other bands, so no split-off energy is given.", "The remaining notes are on the crystal's structure and ground state.", "Spin–orbit coupling narrows the gap in r²SCAN+rVV10 little, if at all. In our tests on such compounds of Pb, Bi or Po, that gap was typically 20 to 30% narrower than HSE06's, which may itself be too wide."]}, "run_times": {"this_property": ["r²SCAN single point (13 atoms, 30 k-points): 4 s on 4 vCPUs (AMD EPYC).", "r²SCAN single point (13 atoms, 135 k-points): 4 s on 16 vCPUs (AMD EPYC).", "r²SCAN single point with band energies, 3 runs (13 atoms, 75 k-points): from 5 s (bands at 35 k-points) to 9 s (bands at 47 k-points) on 16 vCPUs, summing to 23 s.", "r²SCAN+SOC single point with band energies (13 atoms, 48 k-points, with a search for the band edges over many further k-points): 24 s on 16 vCPUs (Intel Xeon).", "Together these used 14 vCPU-minutes."]}}